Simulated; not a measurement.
{"formula": "Sc4CoNi2", "space_group": "R-3m", "property": "altermagnetism and spin splitting", "method": {"name": "r²SCAN", "program": "dft", "known_error": "Its classing of a given order agreed with a second analysis for all 137 antiferromagnets in our tests, so it is as sure as the calculated order and structure."}, "notes": ["The remaining notes are on the crystal's structure and ground state.", "r²SCAN puts the magnetic metals Cr, Fe and Co too low in energy beside many of their compounds, so one that has been made can seem unstable, most of all where that element is among its competing phases.", "A non-collinear magnetic order, of which none was calculated, may be lower.", "r²SCAN can give a metal moments that are too large, or that the real one lacks, and can choose the wrong order."], "values": {"is_altermagnet": false, "largest_spin_moment_within_a_sphere_μB": 0.98}, "structure": {"cell": {"a": 4.41, "c": 21.684}, "sites": [["Sc", "6c", 0, 0, 0.1247], ["Sc", "6c", 0, 0, 0.3763], ["Co", "3a", 0, 0, 0], ["Ni", "6c", 0, 0, 0.254]], "relaxed_in": "r²SCAN", "starting_structure": "a calculated one from the Alexandria database"}, "ground_state": {"method": "r²SCAN", "program": "dft", "energy_above_hull_meV_per_atom": 55, "magnetic_order": "antiferromagnetic"}, "notes_on_the_results": {"notes": ["In the calculated order, spins are opposed in 2/3 of the Co–Co pairs at 4.41 Å. The real crystal's pattern can be another.", "It isn't an altermagnet, since a translation takes one spin's atoms to the other's, which makes the two spins' bands the same at every k-point. None of the orders that were searched is one."]}}